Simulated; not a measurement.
{"formula": "Pb4(BO3)2(SO4)", "space_group": "P2_1/c", "property": "relaxed structure and ground state", "method": {"name": "rev-vdW-DF2", "program": "VASP 6.6.1", "in_general": "The crystal is relaxed with density functional theory in VASP, a plane-wave PAW code, using rev-vdW-DF2, a nonlocal van der Waals functional, with spin. DFT starts from a learned potential's guess (PET-MAD or PET-OMat) where that lies near the starting structure, and from the starting structure too where the guess goes far. A few collinear magnetic orders are tried wherever a moment survives, and the relaxation keeps the starting symmetry unless such an order lowers it. All this is at 0 K, for perfectly ordered crystals, without zero-point energy, spin–orbit coupling or a Hubbard U. VASP gives the energies, forces and stresses, and our own optimiser moves the atoms and the cell, with the stress corrected for the finite cutoff.", "caveats": ["Spin–orbit coupling, which is left out, may narrow this gap. In our tests on 186 insulators with lead, pooled over methods from PBE and r²SCAN to hybrids and G₀W₀, it took 0.3 eV off the gap in the median, and up to 1.4."]}, "values": {"volume_Å3_per_atom": 14.77, "density_g_per_cm3": 6.89, "formation_energy_eV_per_atom": -1.754, "band_gap_eV": 2.95, "least_direct_gap_eV": 3.11, "magnetic_order": "none"}, "structure": {"cell": {"a": 6.947, "b": 15.992, "c": 9.634, "beta": 110.2}, "sites": [["Pb", "4e", -0.0026, 0.1805, 0.4243], ["Pb", "4e", 0.1401, 0.0618, 0.797], ["Pb", "4e", 0.3507, 0.0715, 0.2011], ["Pb", "4e", 0.4506, 0.6713, 0.9069], ["B", "4e", 0.203, 0.2452, 0.2281], ["B", "4e", 0.2641, 0.5025, 0.999], ["S", "4e", 0.2829, 0.6313, 0.5084], ["O", "4e", 0.0536, 0.2012, 0.7413], ["O", "4e", 0.082, 0.5959, 0.502], ["O", "4e", 0.1814, 0.5071, 0.8452], ["O", "4e", 0.2325, 0.0675, 0.5741], ["O", "4e", 0.2591, 0.2439, 0.1045], ["O", "4e", 0.283, 0.1838, 0.3365], ["O", "4e", 0.2985, 0.7224, 0.5503], ["O", "4e", 0.3085, 0.6219, 0.3611], ["O", "4e", 0.3802, 0.5694, 0.0741], ["O", "4e", 0.4524, 0.5868, 0.6265]], "relaxed_in": "rev-vdW-DF2", "starting_structure": "a measured one from the Crystallography Open Database", "before_relaxation": {"space_group": "P2_1/c", "cell": {"a": 6.936, "b": 15.878, "c": 9.605, "beta": 110.77}, "sites": [["Pb", "4e", 0.0065, 0.1779, 0.4249], ["Pb", "4e", 0.1447, 0.0603, 0.7964], ["Pb", "4e", 0.3497, 0.0714, 0.2047], ["Pb", "4e", 0.4379, 0.6756, 0.9053], ["B", "4e", 0.2041, 0.2479, 0.2257], ["B", "4e", 0.263, 0.5039, 0.9989], ["S", "4e", 0.2847, 0.6338, 0.512], ["O", "4e", 0.0576, 0.1973, 0.7388], ["O", "4e", 0.0853, 0.5986, 0.4966], ["O", "4e", 0.1791, 0.5066, 0.8438], ["O", "4e", 0.2309, 0.0648, 0.5754], ["O", "4e", 0.2607, 0.2471, 0.1042], ["O", "4e", 0.2796, 0.1848, 0.3329], ["O", "4e", 0.2956, 0.7232, 0.5596], ["O", "4e", 0.3177, 0.631, 0.369], ["O", "4e", 0.3844, 0.5701, 0.0724], ["O", "4e", 0.4489, 0.589, 0.6284]]}}, "measured": ["Measured at 294 K: a = 6.936 Å, b = 15.878 Å, c = 9.605 Å and β = 110.77° (Ruan et al., Journal of Solid State Chemistry, 2018; COD 1561146). The relaxed volume is 1.6% larger. In the measured cell, the relaxed fractional coordinates put every atom within 0.17 Å of its measured place."], "notes_on_the_results": {"notes": ["Relaxed Pb₄(BO₃)₂(SO₄): space group P2_1/c, 68 atoms in the primitive cell, 14.77 Å³ per atom, 6.89 g/cm³", "Neighbours: Pb1 has 7 O at 2.37 to 2.99 Å [1 more O at 3.17 Å]. Pb2 and Pb4 have 5 O at 2.32 to 2.91 Å [more O from 3.02 Å]. Pb3 has 7 O (3 at 2.32 to 2.45 and 4 at 2.76 to 2.99 Å) [1 more O at 3.44 Å]. B1 and B2 have 3 O at 1.38 to 1.40 Å. S has 4 O (1 at 1.49, 2 at 1.50 and 1 at 1.51 Å). O1 has 1 B at 1.39 Å and 3 Pb (1 at 2.32, 1 at 2.70 and 1 at 2.96 Å). O2, O8 and O10 have 1 S at 1.49 to 1.50 Å and 2 Pb at 2.70 to 2.99 Å. O3 and O9 have 1 B at 1.38 to 1.39 Å and 2 Pb at 2.32 to 2.46 Å. O4 and O6 have 1 B at 1.39 to 1.40 Å and 3 Pb at 2.36 to 2.71 Å. O5 has 1 B at 1.38 Å and 3 Pb (1 at 2.37, 1 at 2.46 and 1 at 2.91 Å). O7 has 1 S at 1.51 Å and 2 Pb at 2.63 and 2.65 Å. The shortest Pb–B distance is 2.92 Å and Pb–Pb 3.62 Å.", "DFT ends in this structure both from the starting structure and from a learned potential's guess.", "Formation energy: −1.754 eV per atom, from fcc Pb (space group Fm-3m), α-rhombohedral B (space group R-3m), orthorhombic S₈ (space group Fddd) and O₂ molecules.", "Magnetism: no moments survive from a start with parallel spins.", "Band gap (rev-vdW-DF2): 2.95 eV, indirect, from the zone-boundary point k = (0, 0.5, 0.5) to Γ. The least direct gap is 3.11 eV, at Γ. Spin–orbit coupling, which is left out, may narrow this gap. In our tests on 186 insulators with lead, pooled over methods from PBE and r²SCAN to hybrids and G₀W₀, it took 0.3 eV off the gap in the median, and up to 1.4. Here k is in the reciprocal axes of the conventional cell."]}, "run_times": {"this_calculation": ["The learned potential PET-MAD, first guess at the structure, which DFT may not use (68 atoms): 17 s on 4 vCPUs (Intel Xeon).", "VASP, rev-vdW-DF2 single point, 2 runs (68 atoms, 6 k-points, spin-polarised, light settings): 9.8 to 12 min each on 32 vCPUs.", "The learned potential PET-OMat, finite-difference Hessian to precondition DFT's relaxation, 3 runs (68 atoms): 23 to 28 s each on 4 vCPUs (Intel Xeon), summing to 78 s.", "VASP, rev-vdW-DF2 relaxation, 3 runs (68 atoms): from 29 min (6 k-points, 5 steps) to 84 min (24 k-points, 3 steps) on 32 vCPUs, summing to 2.5 h.", "VASP, rev-vdW-DF2 single point with band energies (68 atoms, 12 k-points, bands at 74 k-points): 78 min on 32 vCPUs (AMD EPYC).", "Together these used 133 vCPU-hours."]}}